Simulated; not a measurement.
{"formula": "V3Rh5", "space_group": "Cmmm", "property": "relaxed structure and formation energy", "method": {"name": "r²SCAN", "program": "dft", "known_error": "On magnetic metals in our tests, it missed measured formation enthalpies by 0.08 eV per atom and volumes by 2% on average. Its competing phases and elements may have used any of our builds. Put on one zero, their energies agreed within 0.13 meV per atom in nine of ten, but about one magnetic run in fifty ended in another state."}, "notes": ["A learned potential took the relaxation's first steps, and DFT finished it. No distortion of lower symmetry was looked for, except any that an order of spins or orbitals brings, so the crystal may be unstable against one.", "The hull is built from a list of measured and predicted phases of these elements, in the same method. Most of those were relaxed by a learned potential and then loosely by DFT, which in a few left the potential's cell as it was.", "In our tests the cohesive energies of 22 transition metals missed by 0.4 eV per atom on average, and a compound carries its elements' errors in proportion.", "The states at the Fermi level are averaged over about 0.1 eV.", "A label such as V1 counts that element's sites, in the structure's order.", "The formation energy is relative to bcc V and fcc Rh.", "r²SCAN can give a metal moments that are too large, or that the real one lacks, and can choose the wrong order."], "structure": {"cell": {"a": 7.362, "b": 7.732, "c": 3.799}, "sites": [["V", "2a", 0, 0, 0], ["V", "4j", 0, 0.2679, 0.5], ["Rh", "2b", 0.5, 0, 0], ["Rh", "4e", 0.25, 0.25, 0], ["Rh", "4h", 0.235, 0, 0.5]], "relaxed_in": "r²SCAN", "before_relaxation": {"source": "a calculated one from the Alexandria database", "space_group": "Cmmm", "cell": {"a": 7.457, "b": 7.749, "c": 3.828}, "sites": [["V", "2a", 0, 0, 0], ["V", "4j", 0, 0.2632, 0.5], ["Rh", "2b", 0.5, 0, 0], ["Rh", "4e", 0.25, 0.25, 0], ["Rh", "4h", 0.2359, 0, 0.5]]}}, "values": {"formation_energy_eV_per_atom": -0.411, "energy_above_hull_meV_per_atom": 22, "cohesive_energy_eV_per_atom": 5.56, "band_gap_eV": 0.0, "states_at_fermi_level_per_eV_per_atom": 0.66, "unenhanced_sommerfeld_coefficient_mJ_per_K2_per_mol_of_atoms": 1.56, "density_g_per_cm3": 10.25, "volume_Å3_per_atom": 13.52, "magnetic_order": "antiferromagnetic", "kind_of_order_is_decided_in_this_method": true, "net_moment_μB_per_formula_unit": 0.0, "dimensions_of_bonding": 3, "is_polar": false, "nearest_neighbours_Å": {"V–Rh": 2.57}, "neighbours": {"V1": "8 Rh (4 at 2.57 and 4 at 2.67 Å) and 4 V at 2.81 Å [cuboctahedron]", "V2": "10 Rh (2 at 2.61, 6 at 2.65 and 2 at 2.70 Å) and 2 V at 2.81 Å [cuboctahedron]", "Rh1": "4 V at 2.61 Å and 8 Rh (4 at 2.67 and 4 at 2.72 Å) [cuboctahedron]", "Rh2": "6 V (4 at 2.65 and 2 at 2.67 Å) and 6 Rh (2 at 2.67 and 4 at 2.71 Å) [cuboctahedron]", "Rh3": "6 V (2 at 2.57, 2 at 2.65 and 2 at 2.70 Å) and 6 Rh (4 at 2.71 and 2 at 2.72 Å) [cuboctahedron]"}, "lowest_mixture_of_other_formulas": [{"formula": "VRh3", "space_group": "P6_3/mmc", "share_of_atoms": 0.5, "formation_energy_eV_per_atom": -0.424, "structure_is_from": "the Materials Project"}, {"formula": "VRh", "space_group": "Cmmm", "share_of_atoms": 0.5, "formation_energy_eV_per_atom": -0.442, "structure_is_from": "the Materials Project"}], "energy_above_that_mixture_meV_per_atom": 22}, "notes_on_the_results": {"notes": ["The VRh₃ in the mixture lies 9 meV per atom below a measured form, which is in space group Pm-3m (COD 1523066).", "Another structure of this formula, one from the Materials Project in space group Amm2, lies 3 meV per atom below the crystal, which counts as a tie, and has nearly the same volume."]}, "run_times": {"relaxation_and_ground_state": ["The learned potential PET-OMat, first guess at the structure, which DFT may not use (8 atoms): 11 s on 4 vCPUs (AMD EPYC).", "r²SCAN single point, 8 runs (8 atoms): from 9 s (72 k-points, spin-polarised) to 66 s (300 k-points, spin-polarised, light settings) on 4 vCPUs (Intel Xeon), summing to 3.7 min.", "r²SCAN single point, 13 runs (spin-polarised): from 12 s (16 atoms, 160 k-points, light settings) to 46 s (16 atoms, 450 k-points) on 16 vCPUs, summing to 5.3 min.", "r²SCAN relaxation, 3 runs (8 atoms, spin-polarised): from 17 s (350 k-points, 6 steps) to 19 s (900 k-points, 4 steps) on 16 vCPUs (AMD EPYC), summing to 55 s.", "r²SCAN single point with band energies (16 atoms, 450 k-points, bands at 195 k-points, spin-polarised): 36 s on 16 vCPUs (AMD EPYC).", "Together these used 2.1 vCPU-hours."]}}